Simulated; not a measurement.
{"formula": "Sc4Co2CuZn", "space_group": "R-3m", "property": "relaxed structure and formation energy", "method": {"name": "r²SCAN", "program": "dft", "known_error": "On magnetic metals in our tests, it missed measured formation enthalpies by 0.08 eV per atom and volumes by 2% on average. Its competing phases and elements may have used any of our builds. Put on one zero, their energies agreed within 0.13 meV per atom in nine of ten, but about one magnetic run in fifty ended in another state."}, "notes": ["A learned potential took the relaxation's first steps, and DFT finished it. No distortion of lower symmetry was looked for, except any that an order of spins or orbitals brings, so the crystal may be unstable against one.", "The hull is built from a list of measured and predicted phases of these elements, in the same method. Most of those were relaxed by a learned potential and then loosely by DFT, which in a few left the potential's cell as it was.", "In our tests the cohesive energies of 22 transition metals missed by 0.4 eV per atom on average, and a compound carries its elements' errors in proportion.", "The states at the Fermi level are averaged over about 0.1 eV.", "A label such as Sc1 counts that element's sites, in the structure's order.", "Our list of phases has no other structure of this formula, so none was compared.", "r²SCAN puts the magnetic metals Cr, Fe and Co too low in energy beside many of their compounds, so one that has been made can seem unstable, most of all where that element is among its competing phases. In our tests, the formation energies of CoSb, Co₂P, Zr₂Co, HfCo₂, FeGe, FeSi and Cr₃Si lay about 0.1 to 0.2 eV per atom above measured ones, but those of Pt's alloys with Cr or Fe (CrPt₃, FePt, FePt₃ and Fe₃Pt) lay about as far below.", "r²SCAN can give a metal moments that are too large, or that the real one lacks, and can choose the wrong order."], "values": {"formation_energy_eV_per_atom": -0.289, "energy_above_hull_meV_per_atom": 46, "cohesive_energy_eV_per_atom": 4.16, "band_gap_eV": 0.0, "states_at_fermi_level_per_eV_per_atom": 0.62, "unenhanced_sommerfeld_coefficient_mJ_per_K2_per_mol_of_atoms": 1.46, "density_g_per_cm3": 5.31, "volume_Å3_per_atom": 16.68, "magnetic_order": "ferromagnetic", "kind_of_order_is_decided_in_this_method": true, "net_moment_μB_per_formula_unit": 0.85, "dimensions_of_bonding": 3, "is_polar": false, "nearest_neighbours_Å": {"Sc–Cu": 2.75, "Sc–Co": 2.77, "Sc–Zn": 2.8}, "neighbours": {"Sc1": "1 Cu at 2.75 Å, 4 Co (3 at 2.77 and 1 at 2.80 Å), 3 Zn at 2.80 Å and 6 Sc (3 at 3.22 and 3 at 3.26 Å)", "Sc2": "4 Co (1 at 2.78 and 3 at 2.81 Å), 3 Cu at 2.78 Å, 1 Zn at 2.82 Å and 6 Sc (3 at 3.18 and 3 at 3.22 Å)", "Co": "8 Sc at 2.77 to 2.81 Å, 3 Zn at 3.21 Å and 3 Cu at 3.23 Å", "Cu": "8 Sc (2 at 2.75 and 6 at 2.78 Å) and 6 Co at 3.23 Å", "Zn": "8 Sc (6 at 2.80 and 2 at 2.82 Å) and 6 Co at 3.21 Å"}, "lowest_mixture_of_other_formulas": [{"formula": "Sc2CoCu", "space_group": "P4/mmm", "share_of_atoms": 0.5, "formation_energy_eV_per_atom": -0.294, "structure_is_from": "Alexandria"}, {"formula": "Sc2CoZn", "space_group": "P4/mmm", "share_of_atoms": 0.5, "formation_energy_eV_per_atom": -0.376, "structure_is_from": "Alexandria"}], "energy_above_that_mixture_meV_per_atom": 46}, "structure": {"cell": {"a": 4.554, "c": 22.293}, "sites": [["Sc", "6c", 0, 0, 0.1235], ["Sc", "6c", 0, 0, 0.3736], ["Co", "6c", 0, 0, 0.249], ["Cu", "3a", 0, 0, 0], ["Zn", "3b", 0, 0, 0.5]], "relaxed_in": "r²SCAN", "before_relaxation": {"source": "a calculated one from the Alexandria database", "space_group": "R-3m", "cell": {"a": 4.539, "c": 22.284}, "sites": [["Sc", "6c", 0, 0, 0.1232], ["Sc", "6c", 0, 0, 0.3735], ["Co", "6c", 0, 0, 0.2494], ["Cu", "3a", 0, 0, 0], ["Zn", "3b", 0, 0, 0.5]]}}, "notes_on_the_results": {"notes": ["The formation energy is relative to hcp Sc (ferromagnetic in r²SCAN, unlike the real metal; the moments lower that metal by about 40 meV per Sc atom), ferromagnetic fcc Co (lower in r²SCAN than its usual form), fcc Cu and hcp Zn."]}, "run_times": {"relaxation_and_ground_state": ["The learned potential PET-OMat, first guess at the structure, which DFT may not use (8 atoms): 9 s on 4 vCPUs (AMD EPYC).", "r²SCAN single point, 4 runs (8 atoms): from 10 s (64 k-points, spin-polarised) to 22 s (392 k-points, spin-polarised, light settings) on 4 vCPUs (AMD EPYC), summing to 58 s.", "r²SCAN single point, 9 runs (spin-polarised): from 11 s (16 atoms, 196 k-points, light settings) to 30 s (16 atoms, 336 k-points) on 16 vCPUs (AMD EPYC), summing to 2.7 min.", "r²SCAN relaxation, 3 runs (spin-polarised): from 15 s (8 atoms, 256 k-points, 5 steps) to 39 s (16 atoms, 336 k-points, 4 steps) on 16 vCPUs (AMD EPYC), summing to 81 s.", "r²SCAN single point with band energies (8 atoms, 864 k-points, bands at 180 k-points, spin-polarised): 27 s on 16 vCPUs (AMD EPYC).", "Together these used 77 vCPU-minutes."]}}